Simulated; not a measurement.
{"step": "CH2N* → HCN* + H*", "face": "CsCl-type RuSi(110)", "about": "Part of a network of reactions for the thermal atomic layer deposition of RuSi on itself. The slab was cut from the crystal at rev-vdW-DF2's lattice (a = 2.931 Å), and is 6.3 Å thick, with its lowest 50% of atoms held and Ru and Si outermost. In rev-vdW-DF2 it had the lowest surface energy of 8 endings of 5 low-index faces that aren't polar, each in its smallest cell, at chemical potentials midway between those of the film's equilibria with its two neighbouring solids. In rev-vdW-DF2's tests of this slab with Cl, CO and an adatom, a finer k-mesh than the energies' moved an energy of adsorption by up to 0.03 eV (1.5%), a wider cell (where the site was the same) by 0.02 eV (1.1%), and more held layers by 0.04 eV (2.2%), where the percentages are of those energies' mean size. The film is taken to be this form of the crystal, though it may grow in another, or be amorphous.", "method": "Plane-wave PAW DFT in our DFT code. rev-vdW-DF2 made the structures and vibrations, from starts that learned potentials proposed, and r²SCAN+rVV10, optB88-vdW and RPBE are single points on those structures. optB88-vdW is close kin to rev-vdW-DF2, so their agreement shows little, and RPBE has no dispersion, so it binds large fragments too weakly. A star marks what is adsorbed. Each fragment is alone in its cell on a clean face, where a film that grows is crowded and rough. Energies are electronic, with no zero-point energy unless they say so. The slab is Ru32Si32, with its lowest 32 atoms held, in a cell of 0.97 nm² by 22.5 Å, with a dipole correction. Its k-mesh is 2×2 shifted for structures and 3×3 for energies, which are extrapolated from a Gaussian smearing of 0.2 eV. Each energy had a search for lower electronic states. rev-vdW-DF2's also tested for a magnet, and the other methods have spin only where it found one. Wavenumbers are with the slab held still, so by the reduced mass the stretch of a bond to one of its atoms is too low, by up to about half where that atom is much the lighter. Reactants and products are each at their lowest found, and apart, from runs that aren't among those timed here. Atoms count as bonded within 1.22 times the sum of their covalent radii plus 0.1 Å, and hollows of different stacking aren't told apart.", "search": "The learned potential PET-MAD began 18 scans and 40 guesses with the bonds half made, and refined the lowest, which it also tried at 24 other places. Another learned potential climbed from 32 copies of the lowest tops. DFT tried 2 of the lowest paths, and a lower one may exist. Moves between sites and conformers are taken to be faster than the step. One calculator jumped between all these structures, which is the likely cause of any warning on its trajectory's energy.", "known_errors": ["Against 15 barriers of small molecules on Ru, Rh, Ir and NiAl, derived from measurements (three are those of functionals that match molecular beams, one of them RPBE), the mean absolute error was 0.41 eV (46% of the mean size) in rev-vdW-DF2, 0.50 (55%) in r²SCAN+rVV10, 0.35 (39%) in optB88-vdW and 0.16 (18%) in RPBE. On average rev-vdW-DF2 put the 7 from the gas 0.56 eV (77%) too low, the 5 splittings on the surface 0.29 eV (31%) too low and the 3 recombinations 0.28 eV (22%) too high. In rev-vdW-DF2, 29 differences between them of over 0.2 eV (0.87 on average) were 58% off, and 86% had the right sign. So rev-vdW-DF2 missed our pass mark (0.2 eV and 25%, with differences under 50% off and 85% right in sign). RPBE met it. Trends between faces are barely tested. No measured case had a halogen, a precursor or a large ligand, or was on Mo or a silicide.", "A random 162 steps were searched again on PET-MAD alone, about three times as hard and from another seed. In rev-vdW-DF2 its top was over 0.1 eV lower (about 14% of a typical barrier) in 24, and that much higher in 11. Only 10 of the lower ones were converged saddles that lead to the products, and those were at most 0.5 eV lower.", "As a test of the program alone, VASP made r²SCAN+rVV10 single points on the same structures for 1099 steps of smaller fragments without spin. Its barriers differed from our DFT code's by a mean 0.004 eV (0.6% of their mean size), and by at most 0.03."], "outcome": "The top is a saddle that was converged on DFT's forces, with a negative curvature along its mode. DFT relaxations from its two sides gave the structures before and after it. Those could stop at 0.05 eV/Å, so either may be a shelf and no true minimum.", "top_above_the_reactants_eV": {"rev-vdW-DF2": 1.48, "r²SCAN+rVV10": 1.56, "optB88-vdW": 1.52, "RPBE": 1.45, "range": "0.11 eV, 7% of their mean size (0.08 eV without RPBE)"}, "reaction_energy_eV": {"rev-vdW-DF2": 1.11, "r²SCAN+rVV10": 1.23, "optB88-vdW": 1.06, "RPBE": 0.8, "range": "0.43 eV, 41% of their mean size (0.17 eV without RPBE)", "signs": "agree"}, "rates": {"about": "By transition-state theory, at kT/h over the highest in free energy of the top and the two sides, with no tunnelling, diffusion or count of equivalent paths. Where two fragments meet, a constant is per site, and is to be multiplied by both coverages. The adsorbate's atoms vibrate harmonically on a rigid slab, with imaginary modes and those under 50 cm⁻¹ raised to that, which understates the entropy of what is loosely bound.", "°C": [200, 300, 400], "forward": {"rev-vdW-DF2_zero_point_change_to_the_top_eV": -0.17, "rev-vdW-DF2_prefactor_over_the_top_at_300_°C_per_s": "1.0e+13", "log10_rate_constant_per_s": {"rev-vdW-DF2": [-1.0, 1.5, 3.3], "r²SCAN+rVV10": [-1.9, 0.7, 2.6], "optB88-vdW": [-1.5, 1.1, 2.9], "RPBE": [-0.7, 1.8, 3.5], "range": [1.2, 1.1, 0.9], "range_without_RPBE": [0.9, 0.8, 0.7]}}, "backward": {"rev-vdW-DF2_zero_point_change_to_the_top_eV": 0.03, "rev-vdW-DF2_prefactor_over_the_top_at_300_°C_per_s": "1.8e+11", "log10_rate_constant_per_s": {"rev-vdW-DF2": [7.1, 7.8, 8.2], "r²SCAN+rVV10": [7.5, 8.1, 8.5], "optB88-vdW": [6.1, 6.9, 7.5], "RPBE": [4.1, 5.3, 6.1], "range": [3.4, 2.8, 2.4], "range_without_RPBE": [1.4, 1.2, 1.0]}}}, "in_rev-vdW-DF2": {"apart": {"CH2N*": "C to 1 Ru; N to 2 Ru and 1 Si", "HCN*": "N to 1 Ru", "H*": "H to 1 Ru"}, "along_the_path": {"before": {"eV_against_the_top_on_the_structures_mesh": -0.92, "parting_C1–H2_Å": 1.09, "bonded": "C to 1 Ru; N to 1 Ru and 2 Si"}, "top": {"eV_against_the_top_on_the_structures_mesh": 0.0, "parting_C1–H2_Å": 1.61, "bonded": "C to 2 Ru; H to 1 Ru; N to 1 Ru and 1 Si"}, "after": {"eV_against_the_top_on_the_structures_mesh": -0.17, "parting_C1–H2_Å": 2.35, "bonded": "C to 2 Ru; H to 1 Ru; N to 1 Ru and 1 Si"}}, "at_the_top": {"bonds_to_the_slab_Å": {"C1–Ru(s)": [2.11, 2.22], "H2–Ru(s)": [1.66], "N4–Si(s)": [1.77], "N4–Ru(s)": [2.27]}, "own_bonds_Å": {"C1–H3": 1.1, "C1–N4": 1.33}, "bader_charge_e": -1.13, "bader_charges_e": {"C1": 0.29, "H2": -0.05, "H3": 0.08, "N4": -1.45}, "work_function_eV": {"clean": 5.14, "with_it": 4.96}, "d_band_centre_of_the_bonded_atoms_when_clean_eV": -1.33, "largest_move_of_a_slab_atom_Å": 0.31, "wavenumbers_cm-1": "613i 249 303 356 485 500 581 897 1194 1273 1833 2995", "structure_Å": "C1 0.00 0.00 1.58; H2 0.88 1.35 1.58; H3 0.40 -0.47 2.49; N4 -1.32 0.13 1.46; Ru(s) 1.13 0.86 0.02; Ru(s) -0.58 -1.37 -0.07; Si(s) -1.89 1.07 0.07"}}, "run_times": ["a search for a fragment's poses with the learned potential PET-MAD (68 atoms): 117 s on 16 vCPUs (AMD EPYC).", "a search for a step's saddles with the learned potential PET-MAD (68 atoms): 668 s on 16 vCPUs (Intel Xeon).", "rev-vdW-DF2 search for a saddle and its ends in our DFT code, with the learned potential PET-MAD choosing the steps (68 atoms): 339 s on 16 vCPUs (AMD EPYC).", "rev-vdW-DF2 relaxation of a slab in our DFT code (64 atoms): 22 s on 16 vCPUs (AMD EPYC).", "rev-vdW-DF2 single point on a slab in our DFT code, with a search for lower electronic states, 3 runs (64 to 68 atoms): 13 to 152 s each on 16 vCPUs (AMD EPYC).", "r²SCAN+rVV10 single point on a slab in our DFT code, with a search for lower electronic states, 2 runs (64 to 68 atoms): 57 to 86 s each on 16 vCPUs (AMD EPYC).", "optB88-vdW single point on a slab in our DFT code, with a search for lower electronic states, 2 runs (64 to 68 atoms): 25 to 51 s each on 16 vCPUs (AMD EPYC).", "RPBE single point on a slab in our DFT code, with a search for lower electronic states, 2 runs (64 to 68 atoms): 15 to 37 s each on 16 vCPUs (AMD EPYC).", "searches for saddles and their ends with a learned potential, and not DFT (68 atoms): 7 s on one shared H100.", "rev-vdW-DF2 force constants of an adsorbate by finite differences in our DFT code (68 atoms): 259 s on 16 vCPUs (AMD EPYC)."]}